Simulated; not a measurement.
{"formula": "AuInS2", "space_group": "P6_3/mmc", "property": "band gap", "method": {"name": "HSE06, without phonons or spin–orbit coupling, but for the values that name the coupling", "program": "dft", "known_error": "In our tests on 150 semiconductors to which it gave 1 to 4 eV, HSE06 missed the measured gap by 0.3 eV on average, and was up to about 1 eV too narrow in ionic ones."}, "notes": ["HSE06's band edges were sought on its k-mesh, at points where the ground state's bands lie at or near their edges, and where its own levels pointed to a narrower gap. So a place that symmetry doesn't fix is usually taken from those bands, and is only rough.", "The change that spin–orbit coupling makes to the gap is from HSE06 made self-consistent with it.", "Coordinates of k are in the reciprocal axes of the conventional cell."], "values": {"band_gap_eV": 1.82, "gap_type": "indirect", "valence_top_at": "near k = (0.27, 0, 0)", "conduction_bottom_at": "Γ", "least_direct_gap_eV": 2.06, "least_direct_gap_at": "Γ", "band_gap_with_spin_orbit_eV": 1.81, "least_direct_gap_with_spin_orbit_eV": 1.96}, "structure": {"cell": {"a": 3.882, "c": 14.609}, "sites": [["Au", "2c", "1/3", "2/3", 0.25], ["In", "2a", 0, 0, 0], ["S", "4f", "1/3", "2/3", 0.0937]], "relaxed_in": "r²SCAN", "starting_structure": "a calculated one, made by putting other elements into a structure from the Materials Project or the Crystallography Open Database and relaxing it with the learned potential PET-OMat"}, "ground_state": {"method": "r²SCAN", "program": "dft", "energy_above_hull_meV_per_atom": 0, "band_gap_eV": 1.26, "band_gap_with_spin_orbit_eV": 1.26, "magnetic_order": "none"}, "run_times": {"this_property": ["HSE06 single point with band energies, 2 runs (8 atoms): 14 s (50 k-points, bands at 1 k-point) and 22 s (98 k-points, bands at 4 k-points) on 16 vCPUs (AMD EPYC).", "HSE06+SOC single point with band energies (8 atoms, 50 k-points, bands at 1 k-point): 66 s on 16 vCPUs (AMD EPYC).", "Together these used 27 vCPU-minutes."]}}